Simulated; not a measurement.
{"formula": "AgAlO2", "space_group": "R-3m", "property": "lattice thermal conductivity", "of": {"temperature_K": 300}, "method": {"name": "the phonons' Boltzmann equation with three-phonon, four-phonon and isotope scattering, and wave-like tunnelling between branches, on forces from r²SCAN", "program": "The DFT code, phono3py 4.13 and FourPhonon 1.3, with our own scripts for the force constants", "known_error": "In our test of r²SCAN near 300 K on 44 crystals that are bonded in three dimensions, it lay typically 13% above single crystals' measured values and 50% above polycrystals', and one in ten was off by a factor of 2."}, "notes": ["The crystal is taken as perfectly ordered, and any mixing of its elements on one kind of site, as in a solid solution, would usually lower the conductivity, and greatly if their masses differ widely.", "The conductivity is a mean over directions, for the perfect lattice as it is at 0 K, whether or not that survives to this temperature.", "The force constants were fitted to the forces in 108 randomly displaced supercells, with Born charges found by perturbation theory with r²SCAN.", "The strongest bonds set the cubic forces' share, which says little of a loosely held atom.", "The carriers' medians are weighted by the heat that each mode carries, and that of the free path needn't be the product of the other two. These medians follow whichever modes still carry the heat, so more scattering can raise them.", "Branches are counted from the lowest at each wavevector.", "The phonons' mesh has 3,969 wavevectors, and a listed mode's share of the heat is that of all its equivalent wavevectors together. The modes nearest Γ also stand for the longer waves that the mesh misses, so their shares, and those of the lowest frequencies, depend on the mesh.", "The grains' walls are taken to scatter every phonon.", "Wavevectors q are in the reciprocal axes of the conventional cell.", "The remaining notes are on the crystal's structure and ground state.", "r²SCAN puts Cu's and Ag's filled d levels too high, so such a compound's gap is typically 0.8 to 1.5 eV too narrow, and can close."], "values": {"conductivity_W_per_m_K": 43, "conductivity_by_axis_W_per_m_K": {"a": 46, "b": 46, "c": 38}, "isotopically_pure_conductivity_W_per_m_K": 44, "conductivity_in_100_nm_grains_W_per_m_K": 27, "lattice_thermal_diffusivity_mm2_per_s": 16, "isochoric_heat_capacity_MJ_per_m3_K": 2.76, "heat_carriers": {"median_free_path_nm": 48, "median_speed_km_per_s": 5.2, "median_lifetime_ps": 10, "percent_of_heat_capacity_that_carries_half_the_heat": 4.4}, "frequency_below_which_heat_is_carried_cm-1": {"50%": 121, "90%": 379}, "percent_of_heat_by_frequency_cm-1": {"0 to 100": 36, "100 to 150": 24, "150 to 200": 9, "200 to 250": 7, "250 to 300": 5, "300 to 350": 5, "350 to 400": 6, "400 to 450": 4, "over 450": 4}, "percent_of_heat_by_branch": {"1": 9, "2": 21, "3": 22, "4": 17, "5": 20, "6": 6, "7 to 12": 5}, "modes_that_carry_the_most_heat": [{"branch": 3, "at": "q = (0, 1/21, 1/3)", "equivalent_wavevectors": 6, "frequency_cm-1": 56, "speed_km_per_s": 8.1, "lifetime_ps": 66, "percent_of_heat": 2.3}, {"branch": 3, "at": "q = (1/21, 0, 1/3)", "equivalent_wavevectors": 6, "frequency_cm-1": 56, "speed_km_per_s": 7.9, "lifetime_ps": 67, "percent_of_heat": 2.3}, {"branch": 3, "at": "q = (0, 0, 1/3)", "equivalent_wavevectors": 2, "frequency_cm-1": 54, "speed_km_per_s": 8.9, "lifetime_ps": 130, "percent_of_heat": 2.1}, {"branch": 2, "at": "q = (1/21, 1/21, 1/3)", "equivalent_wavevectors": 12, "frequency_cm-1": 53, "speed_km_per_s": 5.8, "lifetime_ps": 32, "percent_of_heat": 0.9}, {"branch": 2, "at": "q = (2/21, 1/21, 1/3)", "equivalent_wavevectors": 12, "frequency_cm-1": 60, "speed_km_per_s": 6.2, "lifetime_ps": 28, "percent_of_heat": 0.8}, {"branch": 2, "at": "q = (1/21, 2/21, 1/3)", "equivalent_wavevectors": 12, "frequency_cm-1": 60, "speed_km_per_s": 6.1, "lifetime_ps": 28, "percent_of_heat": 0.8}, {"branch": 3, "at": "q = (2/21, 1/21, 2/3)", "equivalent_wavevectors": 12, "frequency_cm-1": 108, "speed_km_per_s": 6.8, "lifetime_ps": 23, "percent_of_heat": 0.8}, {"branch": 3, "at": "q = (1/21, 2/21, 2/3)", "equivalent_wavevectors": 12, "frequency_cm-1": 108, "speed_km_per_s": 6.8, "lifetime_ps": 23, "percent_of_heat": 0.8}], "heat_capacity_weighted_anharmonic_linewidth_percent_of_frequency": 0.87, "cubic_forces_at_classical_thermal_displacements_percent_of_harmonic": 14, "four_phonon_percent_of_heat_carrying_phonons_scattering": 12, "tunnelling_percent_of_conductivity": 0}, "structure": {"cell": {"a": 2.88, "c": 18.39}, "sites": [["Ag", "3a", 0, 0, 0], ["Al", "3b", 0, 0, 0.5], ["O", "6c", 0, 0, 0.1148]], "relaxed_in": "r²SCAN", "starting_structure": "a calculated one from the Materials Cloud three-dimensional crystals database, as copied in the data set Massive Atomic Diversity"}, "ground_state": {"method": "r²SCAN", "program": "dft", "energy_above_hull_meV_per_atom": 0, "magnetic_order": "none"}, "notes_on_the_results": {"notes": ["The conductivity would be 27% higher without four-phonon scattering, and 5% lower in the relaxation-time approximation. The rise without four-phonon scattering is more than those collisions' share suggests, partly since it rests on modes with little other scattering, which are sampled coarsely.", "Our own correction for the longest sound waves, which phono3py's mesh samples poorly, gives 4% of the conductivity.", "A separate calculation of its harmonic spectrum, by frozen waves, found no imaginary mode at its own wavevectors."]}, "run_times": {"this_property": ["Drawing of randomly displaced supercells: 1 s on 4 vCPUs (AMD EPYC).", "r²SCAN single point, 108 runs: from 8 s (16 atoms, 3×3×3 k-mesh) to 41 s (32 atoms, 24 k-points) on 4 vCPUs, summing to 37 min.", "r²SCAN single point, 4 runs (32 atoms): from 20 s to 22 s (both of those: 48 k-points) on 16 vCPUs, summing to 85 s.", "r²SCAN DFPT permittivity and Born charges with their ground state (4 atoms, 256 k-points, 256-point k-mesh for the field's response in a reduced basis): 32 s on 4 vCPUs (AMD EPYC).", "phono3py and FourPhonon, phonon Boltzmann transport with three-phonon scattering and randomly sampled four-phonon processes, after a fit of force constants to given forces (4 atoms, 3,969 three-phonon q-points): 5.2 min on 16 vCPUs (AMD EPYC).", "Together these used 4.2 vCPU-hours."]}}